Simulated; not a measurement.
{"formula": "LaGaTeO6", "space_group": "P-31c", "property": "Bader charges", "method": {"name": "r²SCAN, with Bader's analysis of the density", "program": "our DFT code", "known_error": "In our tests on over 100 crystals, our DFT code's and VASP's mean charges of an element differed by 0.01 e in the median, and by about 0.3 e at most, in perchlorates, where our DFT code's match a calculation with all the electrons."}, "notes": ["A Bader charge is not an oxidation state: in a salt it's usually smaller, and in an alloy it also counts how the atoms share the space.", "Our own script averages the atoms' charges, and gives any maximum of the density on a bond between two like atoms of a non-metal or metalloid to those atoms.", "The values leave out spin–orbit coupling.", "The remaining notes are on the crystal's structure and ground state.", "The gap in r²SCAN is typically 20 to 30% too narrow, by our tests."], "values": {"mean_charges_e": {"La": 2.32, "Ga": 2.02, "Te": 3.44, "O": -1.3}, "mean_basin_volumes_Å3": {"La": 19.3, "Ga": 7.0, "Te": 8.4, "O": 14.3}}, "structure": {"cell": {"a": 5.154, "c": 10.475}, "sites": [["La", "2b", 0, 0, 0], ["Ga", "2c", "1/3", "2/3", 0.25], ["Te", "2d", "2/3", "1/3", 0.25], ["O", "12i", 0.0083, 0.3773, 0.646]], "relaxed_in": "r²SCAN", "starting_structure": "a calculated one from the Alexandria database"}, "ground_state": {"method": "r²SCAN", "program": "our DFT code", "energy_above_hull_meV_per_atom": 0, "magnetic_order": "none"}, "run_times": {"this_property": ["Our DFT code, r²SCAN single point with Bader charges (18 atoms, 196 k-points): 20 s on 4 vCPUs (AMD EPYC)."]}}